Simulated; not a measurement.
{"formula": "VTe2", "space_group": "R3m", "property": "magnetic ground state among collinear orders", "method": {"name": "r²SCAN+rVV10", "program": "dft", "known_error": "On metals of V to Ni other than oxides and halides in our tests, it told rightly whether a magnet has a net moment or is an antiferromagnet in 82 of 96, made strong magnets' net moments 14% too large on average, and gave moments to 13 of 22 that have no magnetic order. Its competing phases and elements may have used any of our builds. Put on one zero, their energies agreed within 0.13 meV per atom in nine of ten, but about one magnetic run in fifty ended in another state."}, "notes": ["The moments are spins alone, and a site's is that within a sphere whose radius is about 0.4 of its atom's shortest bond.", "A label such as Te1 counts that element's sites, in the structure's order.", "The values with spin–orbit coupling rest on a further run, with no atom moved and the spins started along c. All the others leave it out.", "Plain r²SCAN's moments in the antiferromagnetic metals that we tested were about right where the measured ones are large, but 1 to 2 μB too high where those are about 2 μB or less. Plain r²SCAN also gives moments, small or large, to many metals that have no magnetic order."], "caution": "Some of these results are doubtful; see the notes after them.", "structure": {"cell": {"a": 3.613, "c": 20.772}, "sites": [["V", "3a", 0, 0, 0], ["Te", "3a", 0, 0, 0.2502], ["Te", "3a", 0, 0, 0.4168]], "relaxed_in": "r²SCAN+rVV10", "starting_structure": "a calculated one from the Open Quantum Materials Database"}, "values": {"magnetic_order": "antiferromagnetic", "kind_of_order_is_decided_in_this_method": false, "net_moment_μB_per_formula_unit": 0.0, "site_moments_μB": {"V": [1.23, -1.23], "Te1": [0.12, -0.12], "Te2": [0.12, -0.12]}, "with_spin_orbit": {"sizes_of_spin_moments_μB": {"V": 1.24}}, "without_it_on_the_same_k_points": {"sizes_of_spin_moments_μB": {"V": 1.23}}, "list_of_orders": [{"order": "the ground state's order (spins opposed in none of the V–V pairs at 3.61 Å, none at 6.25 Å, none at 7.22 Å and all at 7.25 Å)", "energy_meV_per_magnetic_atom": -3.1}, {"order": "spins opposed in none of the V–V pairs at 3.61 Å, none at 6.25 Å, none at 7.22 Å and half at 7.25 Å", "energy_meV_per_magnetic_atom": -1.8}, {"order": "parallel spins", "energy_meV_per_magnetic_atom": 0}, {"order": "spins opposed in 1/3 of the V–V pairs at 3.61 Å, 2/3 at 6.25 Å, 2/3 at 7.22 Å and 1/6 at 7.25 Å", "energy_meV_per_magnetic_atom": 43}]}, "ground_state": {"method": "r²SCAN+rVV10", "program": "dft", "energy_above_hull_meV_per_atom": 136}, "notes_on_the_results": {"notes": ["By their coarse meshes of k-points, the list's energies can be several meV off.", "The crystal lies 136 meV per atom above another structure of this formula, one built by analogy with a form of MnTe₂, in space group Pa-3.", "Another structure of this formula, one from the Materials Project in space group P-3m1, lies 33 meV per atom below the crystal.", "The magnetic order is undecided, since the lowest states are too close to rank with confidence. One of them has a net moment of 1.0 μB per formula unit, and the values are for another. Spins are parallel out to 6.26 Å, and opposed in half of the V–V pairs at 7.23 Å and in all at 8.08 Å. The spins form alternating (001) layers, 6.9 Å apart.", "This is the lowest state found from eight collinear starts. The list's distances and energies, per V, are from rougher runs with fewer k-points, on the structure relaxed from parallel spins. With the two compared states relaxed and with the full k-points, this state lies 3.2 meV per V below parallel spins. The list leaves out further states, from +109 up.", "The V ions lie on a symmetry axis and, by a rough count from the net moment, may have their d level partly filled, and no run started from a Jahn–Teller distortion that alternates from ion to ion. So r²SCAN+rVV10 could have missed a gap that needs such a distortion, or an order of the orbitals or charges.", "The ground state's bands, in r²SCAN+rVV10, touch or overlap only slightly, and that functional can close a real gap."]}}